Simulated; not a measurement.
{"formula": "Sc12Co5Al", "space_group": "Immm", "property": "altermagnetism and spin splitting", "method": {"name": "r²SCAN", "program": "dft", "known_error": "Its classing of a given order agreed with a second analysis for all 137 antiferromagnets in our tests, so it is as sure as the calculated order and structure."}, "notes": ["These values belong to the calculated collinear order, which may well not be the real one, and another order would have others.", "The remaining notes are on the crystal's structure and ground state.", "r²SCAN puts the magnetic metals Cr, Fe and Co too low in energy beside many of their compounds, so one that has been made can seem unstable, most of all where that element is among its competing phases.", "r²SCAN can give a metal moments that are too large, or that the real one lacks, and can choose the wrong order."], "structure": {"cell": {"a": 8.716, "b": 8.619, "c": 9.187}, "sites": [["Sc", "8l", 0, 0.3065, 0.3228], ["Sc", "8m", 0.1926, 0, 0.2273], ["Sc", "8n", 0.1826, 0.2789, 0], ["Co", "2a", 0, 0, 0], ["Co", "4e", 0.3492, 0, 0], ["Co", "4j", 0.5, 0, 0.3813], ["Al", "2c", 0.5, 0.5, 0]], "relaxed_in": "r²SCAN", "starting_structure": "a calculated one from the Alexandria database"}, "values": {"is_altermagnet": false, "largest_spin_moment_within_a_sphere_μB": 1.2}, "ground_state": {"method": "r²SCAN", "program": "dft", "energy_above_hull_meV_per_atom": 17, "magnetic_order": "antiferromagnetic"}, "notes_on_the_results": {"notes": ["In the calculated order, spins are parallel out to 2.18 Å, and opposed in all of the Co1–Co3 pairs at 4.45 Å and in none at 5.59 Å. That leaves out the Co atoms with smaller moments. An element's sites are numbered as they come in the structure. The real crystal's pattern can be another.", "It isn't an altermagnet, since a translation takes one spin's atoms to the other's, which makes the two spins' bands the same at every k-point. None of the orders that were searched is one."]}}